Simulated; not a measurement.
{"step": "RhO(Cp)* → RhO* + (Cp)*", "abbreviations": {"Cp": "cyclopentadienyl, C5H5"}, "face": "Rh(211)", "about": "Part of a network of reactions for the thermal atomic layer deposition of Rh on itself. The slab was cut from the crystal at rev-vdW-DF2's lattice (a = 3.811 Å), and is 8.4 Å thick, with its lowest 50% of atoms held. It has (111) terraces three atoms wide, between (100) steps. In rev-vdW-DF2's tests of this slab with Cl, CO and an adatom, a finer k-mesh than the energies' moved an energy of adsorption by up to 0.02 eV (1.3%), a wider cell (where the site was the same) by 0.006 eV (0.4%), and more held layers by 0.03 eV (1.7%), where the percentages are of those energies' mean size. The clean slab has no moment in rev-vdW-DF2, but r²SCAN+rVV10 has a magnetic state that is 2 meV an atom lower, which isn't used.", "method": "Plane-wave PAW DFT in our DFT code. rev-vdW-DF2 made the structures and vibrations, from starts that learned potentials proposed, and r²SCAN+rVV10, optB88-vdW and RPBE are single points on those structures. optB88-vdW is close kin to rev-vdW-DF2, so their agreement shows little, and RPBE has no dispersion, so it binds large fragments too weakly. A star marks what is adsorbed. Each fragment is alone in its cell on a clean face, where a film that grows is crowded and rough. Energies are electronic, with no zero-point energy unless they say so. The slab is Rh72, with its lowest 36 atoms held, in a cell of 1.07 nm² by 25 Å, with a dipole correction. Its k-mesh is 2×2 shifted for structures and 3×3 for energies, which are extrapolated from a Gaussian smearing of 0.2 eV. Each energy had a search for lower electronic states. rev-vdW-DF2's also tested for a magnet, and the other methods have spin only where it found one. Wavenumbers are with the slab held still, so by the reduced mass the stretch of a bond to one of its atoms is too low, by up to about half where that atom is much the lighter. Reactants and products are each at their lowest found, and apart, from runs that aren't among those timed here. Atoms count as bonded within 1.22 times the sum of their covalent radii plus 0.1 Å, and hollows of different stacking aren't told apart.", "search": "The learned potential PET-MAD began 32 scans, and refined the lowest, which it also tried at 24 other places. Another learned potential climbed from 32 copies of the lowest tops. A second search began from a low pose of RhO(Cp)* that DFT had relaxed. DFT tried 6 of the lowest paths, and a lower one may exist. Moves between sites and conformers are taken to be faster than the step. One calculator jumped between all these structures, which is the likely cause of any warning on its trajectory's energy.", "known_errors": ["Against 15 barriers of small molecules on Ru, Rh, Ir and NiAl, derived from measurements (three are those of functionals that match molecular beams, one of them RPBE), the mean absolute error was 0.41 eV (46% of the mean size) in rev-vdW-DF2, 0.50 (55%) in r²SCAN+rVV10, 0.35 (39%) in optB88-vdW and 0.16 (18%) in RPBE. On average rev-vdW-DF2 put the 7 from the gas 0.56 eV (77%) too low, the 5 splittings on the surface 0.29 eV (31%) too low and the 3 recombinations 0.28 eV (22%) too high. In rev-vdW-DF2, 29 differences between them of over 0.2 eV (0.87 on average) were 58% off, and 86% had the right sign. So rev-vdW-DF2 missed our pass mark (0.2 eV and 25%, with differences under 50% off and 85% right in sign). RPBE met it. Trends between faces are barely tested. No measured case had a halogen, a precursor or a large ligand, or was on Mo or a silicide.", "In all 26 whole reactions that were checked against tabulated enthalpies (of metal halides, carbonyls and RuO₄), all four methods put the way from the gaseous precursor to the film too far uphill, by a mean 1.6 to 1.9 eV a molecule (47% to 57% of the mean size). Their spread doesn't show this error, and how it's shared among the steps is unknown.", "A random 162 steps were searched again on PET-MAD alone, about three times as hard and from another seed. In rev-vdW-DF2 its top was over 0.1 eV lower (about 14% of a typical barrier) in 24, and that much higher in 11. Only 10 of the lower ones were converged saddles that lead to the products, and those were at most 0.5 eV lower.", "As a test of the program alone, VASP made r²SCAN+rVV10 single points on the same structures for 1099 steps of smaller fragments without spin. Its barriers differed from our DFT code's by a mean 0.004 eV (0.6% of their mean size), and by at most 0.03."], "outcome": "The top is a saddle that was converged on DFT's forces, with a negative curvature along its mode. DFT relaxations from its two sides gave the structures before and after it. Those could stop at 0.05 eV/Å, so either may be a shelf and no true minimum. The Rh–C distance is already 2.71 Å in the minimum before this saddle, as such a bond is stretched in the reactant too.", "top_above_the_reactants_eV": {"rev-vdW-DF2": 0.27, "r²SCAN+rVV10": 0.32, "optB88-vdW": 0.21, "RPBE": 0.16, "range": "0.16 eV, 67% of their mean size (0.11 eV without RPBE)"}, "reaction_energy_eV": {"rev-vdW-DF2": -0.07, "r²SCAN+rVV10": -0.03, "optB88-vdW": -0.1, "RPBE": -0.15, "range": "0.12 eV, of values near zero (0.07 eV without RPBE)", "signs": "too near zero to tell"}, "rates": {"about": "By transition-state theory, at kT/h over the highest in free energy of the top and the two sides, with no tunnelling, diffusion or count of equivalent paths. Where two fragments meet, a constant is per site, and is to be multiplied by both coverages. The adsorbate's atoms vibrate harmonically on a rigid slab, with imaginary modes and those under 50 cm⁻¹ raised to that, which understates the entropy of what is loosely bound.", "°C": [200, 300, 400], "forward": {"rev-vdW-DF2_zero_point_change_to_the_top_eV": 0.0, "rev-vdW-DF2_prefactor_over_the_top_at_300_°C_per_s": "9.2e+12", "log10_rate_constant_per_s": {"rev-vdW-DF2": [10.0, 10.5, 10.9], "r²SCAN+rVV10": [9.4, 10.1, 10.5], "optB88-vdW": [10.6, 11.1, 11.4], "RPBE": [11.2, 11.5, 11.8], "range": [1.8, 1.4, 1.3], "range_without_RPBE": [1.2, 1.0, 0.9]}}, "backward": {"rev-vdW-DF2_zero_point_change_to_the_top_eV": -0.01, "rev-vdW-DF2_prefactor_over_the_top_at_300_°C_per_s": "7.0e+12", "log10_rate_constant_per_s": {"rev-vdW-DF2": [9.3, 9.9, 10.4], "r²SCAN+rVV10": [9.1, 9.8, 10.3], "optB88-vdW": [9.6, 10.2, 10.6], "RPBE": [9.6, 10.2, 10.6], "range": [0.5, 0.4, 0.3], "range_without_RPBE": [0.5, 0.4, 0.3]}}}, "in_rev-vdW-DF2": {"apart": {"RhO(Cp)*": "Rh to 5 Rh; C to 1 Rh (×5); O to 2 Rh", "RhO*": "Rh to 5 Rh; O to 2 Rh", "(Cp)*": "C to 1 Rh (×5)"}, "along_the_path": {"before": {"eV_against_the_top_on_the_structures_mesh": -0.27, "parting_Rh1–C8_Å": 2.71, "bonded": "Rh to 5 Rh; C to 1 Rh (×5); O to 2 Rh"}, "top": {"eV_against_the_top_on_the_structures_mesh": 0.0, "parting_Rh1–C8_Å": 3.51, "bonded": "Rh to 5 Rh; C to 1 Rh (×4); O to 2 Rh"}, "after": {"eV_against_the_top_on_the_structures_mesh": 0.0, "parting_Rh1–C8_Å": 3.74, "bonded": "Rh to 5 Rh; C to 1 Rh (×4); O to 2 Rh"}}, "at_the_top": {"bonds_to_the_slab_Å": {"Rh1–Rh(s)": [2.56, 2.56, 2.61, 2.61, 2.62], "C2–Rh(s)": [2.19], "C4–Rh(s)": [2.19], "C6–Rh(s)": [2.16], "C10–Rh(s)": [2.16], "O12–Rh(s)": [2.0, 2.0]}, "own_bonds_Å": {"C2–C4": 1.47, "C4–C6": 1.44, "C6–C8": 1.44, "C2–C10": 1.44, "C8–C10": 1.44, "Rh1–O12": 1.99}, "bader_charge_e": -0.63, "bader_charges_e": {"Rh1": 0.22, "C2": -0.09, "C4": -0.09, "C6": -0.09, "C8": -0.06, "C10": -0.09, "O12": -0.78}, "work_function_eV": {"clean": 5.15, "with_it": 4.63}, "d_band_centre_of_the_bonded_atoms_when_clean_eV": -1.71, "largest_move_of_a_slab_atom_Å": 0.13, "wavenumbers_cm-1": "11 70 111 117 153 165 201 306 321 344 360 518 567 574 693 746 753 768 774 834 836 942 960 1017 1022 1035 1227 1282 1291 1346 1372 3074 3100 3106 3110 3119", "structure_Å": "Rh1 0.00 0.00 0.72; C2 2.84 4.64 1.96; H3 2.94 5.71 2.14; C4 3.97 3.71 1.96; H5 5.00 4.02 2.14; C6 3.45 2.37 2.15; H7 4.01 1.51 2.51; C8 2.02 2.47 2.19; H9 1.34 1.65 2.43; C10 1.64 3.86 2.15; H11 0.68 4.23 2.51; O12 -1.15 -1.41 1.53; Rh(s) 1.16 -0.77 -1.42; Rh(s) -0.99 0.98 -1.42; Rh(s) 1.43 1.75 -0.60; Rh(s) -2.41 -0.80 0.11; Rh(s) -0.30 -2.52 0.11; Rh(s) 1.80 4.35 0.05; Rh(s) 3.90 2.63 0.05"}}, "doubts": ["Some of these results are doubtful; see the notes after them."], "notes_on_the_results": {"doubts": ["RhO(Cp)* is 0.36 eV higher in rev-vdW-DF2 in the lowest pose found with no bond past the usual limit.", "On a rigid slab the saddle has no imaginary mode, so its lowest one is left out of the rates."]}, "run_times": ["a search for a fragment's poses with the learned potential PET-MAD (84 atoms): 817 s on 16 vCPUs (AMD EPYC).", "a search for a step's saddles with the learned potential PET-MAD, 2 runs (84 atoms): 1,094 to 1,116 s each on 16 vCPUs (AMD EPYC, Intel Xeon).", "rev-vdW-DF2 search for a saddle and its ends in our DFT code, with the learned potential PET-MAD choosing the steps, 8 runs (84 atoms): 348 to 2,459 s each on 16 vCPUs (AMD EPYC, Intel Xeon).", "rev-vdW-DF2 relaxation of a slab in our DFT code (72 atoms): 34 s on 16 vCPUs (AMD EPYC).", "rev-vdW-DF2 single point on a slab in our DFT code, with a search for lower electronic states, 3 runs (72 to 84 atoms): 25 to 371 s each on 16 vCPUs (AMD EPYC).", "r²SCAN+rVV10 single point on a slab in our DFT code, with a search for lower electronic states, 2 runs (72 to 84 atoms): 122 to 224 s each on 16 vCPUs (AMD EPYC).", "optB88-vdW single point on a slab in our DFT code, with a search for lower electronic states, 2 runs (72 to 84 atoms): 38 to 131 s each on 16 vCPUs (AMD EPYC, Intel Xeon).", "RPBE single point on a slab in our DFT code, with a search for lower electronic states, 2 runs (72 to 84 atoms): 29 to 178 s each on 16 vCPUs (AMD EPYC, Intel Xeon).", "searches for saddles and their ends with a learned potential, and not DFT (84 atoms): 18 s on one shared H100.", "rev-vdW-DF2 force constants of an adsorbate by finite differences in our DFT code, 2 runs (84 atoms): 649 to 739 s each on 16 vCPUs (AMD EPYC)."]}